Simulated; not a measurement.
{"film": "amorphous In–Ga–Zn oxide (In:Ga:Zn = 2:1:1)", "defect": "an oxygen vacancy", "method": "Plane-wave PAW DFT in VASP 6.6.1, with the potentials In_d, Ga_d_GW, Zn, O and H, at 450 eV, in a periodic amorphous cell of about 72 metal atoms, made self-consistent at the one k-point (¼, ¼, ¼). Each run begins with a rough one in PBEsol, which in a charged cell gives a BRMIX warning, as it starts from neutral atoms. Every run is a single point at a structure that r²SCAN relaxed in our DFT code, in a cell that a learned potential had quenched. A defect's structure is a minimum from a search about one site. It needn't be the lowest there, nor its charge the stable one. The cell has one defect for about 100 O, and a uniform background cancels any charge. Its O are matched to the perfect film's by the least movement, which also names any vacant site, and a distance from the defect is from the nearest of that site and its H. r²SCAN and LAK are meta-GGAs, and HSE06 is a screened hybrid. A quadrupole coupling, as NMR sees it, is C_Q = eQV_zz/h, where V_zz is the largest principal value in size of the electric field gradient at the nucleus, with the atoms at rest and no spin. η is that tensor's asymmetry, from 0 to 1, and near 1 the sign of C_Q means little. Q is 2.85783 for ²H, −25.58 for ¹⁷O, 772 for ¹¹⁵In, 107 for ⁷¹Ga and 122 for ⁶⁷Zn, in mb (Pyykkö, Mol. Phys. 116, 1328, 2018), the last good to 8%. The cores are frozen, so their polarisation is left out. The atoms described are any H, any hydroxyl's O, the nearest metal to any H on metal and, where electrons are trapped, the nearby metal or pair of metals whose spheres gain most s electrons in r²SCAN. Beside an H, those must also match the metals that hold the electrons in our DFT code. If that leaves no O or no metal, the most changed one is added, which is that within 4 Å whose 1s level the defect moves most, up or down. In, Ga and Zn count as bonded to O within 2.65, 2.35 and 2.5 Å, and to H within 2.45, 2.2 and 2.25, and H to O within 1.3.", "film's_making": "The film is modelled by 8 cubic, periodic and stoichiometric cells of 171 atoms, with no surface and no hydrogen of their own. A learned potential cooled each from a melt, at 10 K/ps from 1,900 to 700 K, at no pressure. r²SCAN relaxed the cells to zero pressure, though a cube keeps a shear stress of about 1 GPa, and aged them: it put a vacancy (neutral, and +2) or a proton at each O, or a hydride beside each metal atom, relaxed, undid that and relaxed again, and kept any form that was over 0.04 eV lower with no O–O or metal–metal bond. A wider search can still find lower ones. A sputtered or ALD film isn't made so, and its structure may differ.", "known_errors": "Against PySCF's r²SCAN with all electrons in 11 small molecules, the gradients at In, Ga and Zn were on average 10 to 12% too small with the usual potentials, and 2 to 4% with semicore ones, which free the next s and p shells. With either they were about 4% too small at O, and 3% too large at H. In four cells of amorphous InGaZnO₄, semicore potentials raised In's by 10%, Ga's by 9% and Zn's by 4%. No value here is corrected for that. In five defects' cells with the usual potentials, a cutoff of 600 eV or four k-points moved an element's in r²SCAN by under 1% on average. No larger cell was tried, and no second code has repeated a film.", "lab_check": "Against seven measured couplings of Zn, Ga and O in crystalline oxides and hydroxides, r²SCAN's median miss was 20%, which misses our bar of 15%, LAK's 20% and HSE06's 18%. r²SCAN's were 20 to 26% too small at three Ga, 43% at the one Zn, and up to 17% too large at three O. With semicore potentials, which we tried afterwards, its median miss was 18%. We found none at In or H, or in a film.", "series": "Quadrupole couplings: oxygen vacancies in amorphous In–Ga–Zn oxide (In:Ga:Zn = 2:1:1)", "cell": {"name": "cell 6, site 108", "atoms_with_no_defect": "In36 Ga18 Zn18 O99", "side_Å": 13.0, "film's_density_g/cm³": 6.1}, "charge": "+2", "metals_about_the_vacant_site_in_the_perfect_film": "InGaZn2", "atoms_within_4_Å_of_the_defect_or_described_below,_by_their_numbers_in_this_cell,_xyz_in_Å": "the vacant site: 0.00 0.00 0.00; O 138: -0.13 1.27 -1.25; Zn 57: -0.88 1.44 0.76; O 81: 0.42 -1.65 -0.82; Ga 41: -1.02 -0.61 -1.56; In 15: 0.85 -1.39 1.21; O 126: 0.10 0.56 2.09; Zn 54: 1.75 1.78 -0.96; O 162: -2.21 -1.67 -0.37; O 115: 2.26 2.04 0.95; O 95: -2.87 1.35 0.90; O 98: 2.83 -0.91 1.43; O 104: -2.71 0.32 -1.95; O 103: -0.32 -0.64 -3.34; O 167: -0.84 3.34 0.52; O 97: 0.12 -1.76 3.12; Zn 62: 1.73 1.64 2.78; Ga 50: -0.87 -0.26 3.58; In 21: -3.82 -0.28 -0.16; Zn 56: 3.71 0.73 0.71; In 19: -0.58 3.51 -1.57; O 134: 3.53 1.02 -1.29; O 141: 0.88 -3.65 1.21", "about_this_form": ["The film doesn't go back once this defect is undone, so its changes include a lasting rearrangement."], "nuclei": [{"nucleus": "¹⁷O of atom 126", "is": "the most changed O within 4 Å", "neighbours_(and_how_many_O_each_metal_has)": "Zn at 1.87 Å (4 O), Ga at 1.95 Å (5 O), Zn at 2.07 Å (4 O), In at 2.28 Å (5 O)", "from_the_defect_Å": 2.17, "in_the_perfect_film": "Ga at 1.84 Å (5 O), Zn at 1.87 Å (4 O), Zn at 1.89 Å (4 O)", "moved_from_there_Å": 0.85, "in_the_perfect_film_in_r²SCAN": {"C_Q_MHz": 5.61, "η": 0.24}, "C_Q_MHz": {"r²SCAN": -2.4, "LAK": -2.35, "HSE06": -2.39}, "η": {"r²SCAN": 0.35, "LAK": 0.34, "HSE06": 0.33}}, {"nucleus": "⁶⁷Zn of atom 57", "is": "the most changed metal within 4 Å", "neighbours": "O at 1.87, 1.91, 1.99 and 2.15 Å; nearest metal Ga at 3.10 Å", "from_the_defect_Å": 1.85, "in_the_perfect_film": "O at 1.87, 1.95, 1.99 and 2.04 Å; nearest metal Zn at 2.95 Å", "moved_from_there_Å": 0.31, "in_the_perfect_film_in_r²SCAN": {"C_Q_MHz": 17.8, "η": 0.97}, "C_Q_MHz": {"r²SCAN": -23.9, "LAK": -24.2, "HSE06": -24.8}, "η": {"r²SCAN": 0.89, "LAK": 0.9, "HSE06": 0.85}}], "other_atoms_within_4_Å": {"columns": "the atom (and its neighbours), its distance from the defect in Å, C_Q in MHz in the perfect film in r²SCAN, the same here in r²SCAN, LAK and HSE06, and η here in r²SCAN", "rows": ["O 138 (In2GaZn2, was In2GaZn) 1.79 2.63 -3.68 -3.53 -3.83 0.43", "O 81 (In2Ga) 1.89 3.94 5.92 5.53 6.14 0.05", "Ga 41 (5 O) 1.96 23.8 26.9 27.1 27.8 0.21", "In 15 (5 O) 2.03 -167 223 221 234 0.72", "Zn 54 (4 O) 2.68 26.7 20.6 20.8 20.9 0.93", "O 162 (InGa2) 2.79 5.69 5.16 4.82 5.38 0.89", "O 115 (InZn3) 3.19 -1.85 1.37 1.22 1.48 0.84", "O 95 (In3Zn) 3.30 -1.80 1.75 1.62 1.89 0.51", "O 98 (InZn3) 3.30 -1.59 1.61 1.39 1.76 0.86", "O 104 (InGa2) 3.35 5.12 4.96 4.63 5.18 0.89", "O 103 (InGa2) 3.41 5.45 5.88 5.54 6.07 0.11", "O 167 (In2GaZn) 3.48 -2.68 -2.18 -2.08 -2.21 0.76", "O 97 (In2Ga) 3.58 3.98 3.21 2.83 3.47 0.52", "Zn 62 (4 O) 3.66 28.3 32.0 32.6 32.2 0.58", "Ga 50 (5 O) 3.69 -7.9 -18.1 -18.3 -18.6 0.23", "In 21 (6 O) 3.83 138 169 168 179 0.23", "Zn 56 (4 O) 3.84 13.3 -12.2 -12.5 -12.8 0.62", "In 19 (5 O) 3.89 258 -267 -266 -285 0.38", "O 134 (InZn3) 3.90 -1.78 -2.01 -1.90 -2.08 0.75", "O 141 (In4) 3.95 -3.11 2.81 2.57 3.04 0.73"]}, "run_times": ["r²SCAN ground state, with core levels and field gradients, in VASP, 2 runs (170 to 171 atoms): 552 to 719 s each on 16 vCPUs (AMD EPYC).", "LAK ground state, with core levels and field gradients, in VASP (170 atoms): 1,058 s on 16 vCPUs (AMD EPYC).", "HSE06 ground state, with core levels and field gradients, in VASP (170 atoms): 3,634 s on 16 vCPUs (Intel Xeon)."]}